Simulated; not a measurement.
{"formula": "La4GaBiO", "space_group": "Cmcm", "property": "plasma frequency and Fermi velocity", "method": {"name": "r²SCAN+rVV10", "program": "The DFT code and BoltzTraP2 26.3.1", "known_error": "In our tests on 28 metals, its plasma frequencies missed the measured ones by 13% in the median and were mostly too high, most of all in the magnets Fe and FeSn, at 1.7 and 2.6 times the measured."}, "notes": ["BoltzTraP2 interpolated the bands from 240 irreducible k-points. The sums over the Fermi surface are at 300 K, without spin–orbit coupling. The plasma frequency is Drude's, unscreened. All electrons are taken to have one mean free path λ, which isn't calculated. Correlations that make electrons heavier are left out.", "These are the figures of the magnetic order that is given, and can change much with that order.", "The remaining notes are on the crystal's structure and ground state.", "r²SCAN+rVV10 can give a metal moments that are too large, or that the real one lacks, and can choose the wrong order."], "caution": "The crystal's structure or ground state is in some doubt; see the notes after the results.", "values": {"plasma_frequency_eV": 2.1, "rms_fermi_velocity_1e5_m_per_s": 2.75, "resistivity_times_mean_free_path_1e-16_ohm_m2": 33.1, "lowest_plasma_frequency_eV": 1.68, "highest_plasma_frequency_eV": 2.46, "resistivity_times_mean_free_path_along_best_axis_1e-16_ohm_m2": 24.1, "resistivity_times_mean_free_path_along_worst_axis_1e-16_ohm_m2": 49.2, "spin_polarisation_of_current_percent": 18}, "structure": {"cell": {"a": 6.726, "b": 17.915, "c": 6.695}, "sites": [["La", "4c", 0, 0.0576, 0.25], ["La", "4c", 0, 0.4224, 0.25], ["La", "8d", 0.25, 0.25, 0], ["Ga", "4c", 0, 0.8813, 0.25], ["Bi", "4c", 0, 0.6111, 0.25], ["O", "4c", 0, 0.2911, 0.25]], "relaxed_in": "r²SCAN+rVV10", "starting_structure": "a calculated one from the Alexandria database"}, "ground_state": {"method": "r²SCAN+rVV10", "program": "dft", "energy_above_hull_meV_per_atom": 71, "magnetic_order": "ferromagnetic", "kind_of_order_is_decided_in_this_method": false}, "notes_on_the_results": {"notes": ["The plasma frequency is 2.46 eV along c, 2.07 along a and 1.68 along b, with a root mean square of 2.10.", "The resistivity times λ is 24.1 × 10⁻¹⁶ Ω m² along c, 34.6 along a and 49.2 along b, with a harmonic mean of 33.1.", "The mean plasma frequency is 1.61 eV for the majority spin and 1.34 eV for the minority spin, which add in squares. In these sums the two spins have 0.43 and 0.21 states per eV and atom, with root-mean-square velocities of 2.59 and 3.05 × 10⁵ m/s. With one relaxation time, the current's spin polarisation is 18%, in favour of the majority spin.", "The remaining notes are on the crystal's structure and ground state.", "The magnetic order is undecided, since the lowest states are too close to rank with confidence."]}, "run_times": {"this_property": ["r²SCAN+rVV10 single point with band energies, 5 runs (14 atoms, 240 k-points, spin-polarised): from 72 s (bands at 42 k-points) to 2.9 min (bands at 240 k-points) on 16 vCPUs (Intel Xeon), summing to 11 min.", "BoltzTraP2, band interpolation and Boltzmann transport, 3 runs (14 atoms, 17 bands): from 3 s (42 irreducible k-points) to 3 s (240 irreducible k-points) on 4 vCPUs (AMD EPYC), summing to 9 s.", "Together these used 3.0 vCPU-hours."]}}